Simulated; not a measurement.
{"formula": "MgZr(SO4)3", "space_group": "R3c", "property": "phonon spectrum", "method": {"name": "harmonic phonons by finite displacements in r²SCAN", "program": "Our DFT code for the forces and phonopy 4.13 for the interpolation, with our own scripts for the force constants and sums", "known_error": "In our tests of r²SCAN, 11 of 136 crystals with a measured structure had an imaginary mode, and in 7 crystals whose lowest mode was at 20i to 73i cm⁻¹, VASP's lay within 9 cm⁻¹ of it."}, "notes": ["The force constants are from frozen waves at 4 distinct wavevectors, on a superlattice that is at least 17 Å across.", "The LO–TO splitting is from Born charges and ε∞ found by perturbation theory in our DFT code with r²SCAN.", "The zone's boundary is listed only where a wave doubles the cell.", "The dispersion's lines are in the reciprocal axes of the conventional cell, and run from Γ up to the wave that doubles the primitive cell. A point with * is interpolated, which is least sure for the lowest branches, and can make a real mode imaginary. At ζ = 0 the longitudinal modes have their shift for that direction. Only the lowest and the highest modes are listed, and … stands for the rest.", "A negative frequency is an imaginary one.", "Wavevectors q are in the reciprocal axes of the conventional cell.", "The remaining notes are on the crystal's structure and ground state.", "The gap in r²SCAN is typically 20 to 30% too narrow, by our tests."], "caution": "Some of these results are doubtful; see the notes after them.", "values": {"has_imaginary_modes": true, "most_imaginary_frequency_cm-1": -26, "most_imaginary_at": "Γ", "highest_frequency_cm-1": 1378, "optical_frequencies_at_gamma_cm-1": [-26, 23, 23, 79, 79, 100, 100, 100, 112, 112, 116, 121, 131, 133, 135, 135, 144, 146, 146, 160, 160, 169, 169, 171, 191, 191, 195, 195, 201, 225, 247, 247, 247, 273, 273, 285, 294, 294, 309, 315, 315, 327, 334, 338, 338, 417, 417, 435, 435, 439, 439, 441, 444, 448, 452, 453, 453, 576, 576, 589, 591, 595, 595, 613, 613, 625, 628, 629, 629, 652, 654, 654, 670, 670, 675, 952, 952, 957, 957, 960, 1023, 1023, 1039, 1045, 1045, 1091, 1178, 1178, 1192, 1193, 1193, 1203, 1263, 1269, 1269, 1298, 1298, 1302, 1378], "frequencies_at_zone_boundary_cm-1": {"q = (1/2, 0, 1/2)": [2, 2, 43, 43, 62, 62, 86, 86, 88, 88, 98, 98, 110, 110, 127, 127, 138, 138, 147, 147, 159, 159, 167, 167, 175, 175, 184, 184, 191, 191, 209, 209, 210, 210, 220, 220, 282, 282, 288, 288, 312, 312, 326, 326, 332, 332, 363, 363, 421, 421, 434, 434, 440, 440, 445, 445, 448, 448, 454, 454, 581, 581, 588, 588, 595, 595, 619, 619, 624, 624, 628, 628, 659, 659, 661, 661, 670, 670, 953, 953, 956, 956, 1021, 1021, 1036, 1036, 1053, 1053, 1127, 1127, 1183, 1183, 1201, 1201, 1245, 1245, 1285, 1285, 1286, 1286, 1362, 1362], "q = (0, 0, 3/2)": [32, 32, 60, 60, 60, 60, 91, 91, 91, 91, 96, 96, 112, 112, 112, 112, 129, 129, 157, 157, 157, 157, 170, 170, 180, 180, 184, 184, 184, 184, 209, 209, 209, 209, 222, 222, 288, 288, 288, 288, 299, 299, 325, 325, 325, 325, 381, 381, 426, 426, 426, 426, 445, 445, 446, 446, 446, 446, 450, 450, 586, 586, 586, 586, 591, 591, 622, 622, 622, 622, 626, 626, 662, 662, 662, 662, 668, 668, 954, 954, 954, 954, 1035, 1035, 1035, 1035, 1043, 1043, 1131, 1131, 1184, 1184, 1184, 1184, 1257, 1257, 1285, 1285, 1285, 1285, 1361, 1361], "q = (0, 1/2, 1)": [38, 50, 53, 61, 62, 65, 70, 78, 83, 83, 88, 98, 102, 106, 107, 119, 125, 127, 136, 142, 142, 151, 156, 164, 167, 179, 181, 189, 191, 197, 198, 207, 227, 242, 257, 259, 277, 284, 289, 289, 300, 306, 317, 326, 336, 338, 341, 343, 421, 424, 425, 430, 441, 441, 444, 446, 449, 450, 451, 456, 577, 587, 588, 591, 592, 594, 613, 622, 622, 627, 627, 629, 656, 658, 664, 667, 667, 669, 953, 955, 956, 958, 1024, 1028, 1032, 1038, 1045, 1047, 1110, 1134, 1183, 1191, 1192, 1196, 1239, 1256, 1270, 1296, 1298, 1298, 1347, 1365]}, "dispersion_cm-1": {"(ζ, 0, 0)": {"ζ = 0": [-26, 0, 0, 0, 23, 23, 79, 79, 100, 100, 100, 112, 112, 116, 121, 131, 133, "…", 1269, 1298, 1302, 1341, 1378], "ζ = 3/4*": [19, 30, 47, 51, 61, 64, 72, 78, 91, 93, 99, 105, 108, 116, 117, "…", 1285, 1285, 1298, 1353, 1367], "ζ = 3/2": [38, 50, 53, 61, 62, 65, 70, 78, 83, 83, 88, 98, 102, 106, 107, "…", 1296, 1297, 1298, 1347, 1365]}, "(ζ, ζ, 0)": {"ζ = 0": [-26, 0, 0, 0, 23, 23, 79, 79, 100, 100, 100, 112, 112, 116, 121, 131, 133, "…", 1269, 1298, 1302, 1341, 1378], "ζ = 1/3*": [21, 25, 45, 50, 53, 62, 70, 78, 88, 92, 99, 103, 107, 114, 119, "…", 1285, 1292, 1297, 1359, 1360], "ζ = 1/2": [38, 50, 53, 61, 62, 65, 70, 78, 83, 83, 89, 98, 102, 106, 107, "…", 1296, 1297, 1298, 1347, 1365]}, "(0, 0, ζ)": {"ζ = 0": [-26, 0, 0, 0, 23, 23, 79, 79, 100, 100, 100, 112, 112, 116, 121, 133, 135, 135, 136, 144, 146, 146, 160, 160, "…", 1269, 1269, 1284, 1298, 1298, 1336, 1378], "ζ = 3/4*": [6, 21, 31, 31, 55, 55, 74, 74, 96, 101, 101, 109, 112, 112, 123, 130, 130, 135, 138, 151, 151, 156, 156, "…", 1274, 1274, 1275, 1295, 1295, 1345, 1374], "ζ = 3/2": [32, 32, 60, 60, 60, 60, 91, 91, 91, 91, 96, 96, 112, 112, 112, 112, 129, 129, 157, 157, 157, 157, 170, 170, 180, 180, 184, 184, 184, 184, 209, 209, 209, 209, 222, 222, 288, 288, 288, 288, 299, 299, 325, 325, 325, 325, "…", 1131, 1131, 1184, 1184, 1184, 1184, 1257, 1257, 1285, 1285, 1285, 1285, 1361, 1361]}}, "density_of_states": {"bin_width_cm-1": 100, "percent_of_modes": [11, 19, 10, 7, 12, 6, 12, 0, 0, 4, 6, 5, 6, 2], "percent_imaginary": "<0.1"}, "mean_frequency_cm-1": null, "zero_point_energy_meV_per_atom": null, "vibrational_entropy_J_per_K_mol_atoms": null, "isochoric_heat_capacity_J_per_K_mol_atoms": null}, "structure": {"cell": {"a": 8.748, "c": 22.494}, "sites": [["Mg", "6a", 0, 0, -0.001], ["Zr", "6a", 0, 0, 0.2116], ["S", "18b", 0.0112, 0.2922, 0.1026], ["O", "18b", 0.0264, 0.2077, 0.7625], ["O", "18b", 0.0325, 0.2071, 0.0507], ["O", "18b", 0.1548, 0.4639, 0.8232], ["O", "18b", 0.1613, 0.4651, 0.1124]], "relaxed_in": "r²SCAN", "starting_structure": "a calculated one from the Materials Project"}, "ground_state": {"method": "r²SCAN", "program": "our DFT code", "energy_above_hull_meV_per_atom": 0, "magnetic_order": "none"}, "notes_on_the_results": {"notes": ["There are imaginary modes at 1 of the 4 wavevectors that were calculated. The lowest calculated mode is 26i cm⁻¹ at Γ. It has 99% of its kinetic energy on O, and moves the atoms mostly perpendicular to c. O moves furthest. So the crystal would distort at 0 K, unless zero-point motion prevents it. Heat can make such a structure stable, which harmonic phonons can't show.", "The optical frequencies at Γ are without the shift of the longitudinal modes, which takes none above the highest.", "The sums over the modes don't count as values, since they need every mode to be real. With every imaginary mode taken as a real one of the same size, the sums over the zone give a mean frequency of 516 cm⁻¹, a zero-point energy of 95.9 meV per atom, and at 298 K an entropy of 18.2 and a heat capacity of 15.9 J/(K·mol of atoms). The lowest gap in the spectrum runs from 262 to 273 cm⁻¹."]}, "run_times": {"this_property": ["Our DFT code, r²SCAN single point (34 atoms, 32 k-points): 28 s on 4 vCPUs (AMD EPYC).", "Our DFT code, r²SCAN single point, 153 runs: from 11 s (34 atoms, 32 k-points) to 44 s (68 atoms, 16 k-points) on 16 vCPUs, summing to 55 min.", "Our DFT code, r²SCAN DFPT permittivity and Born charges with their ground state (34 atoms, 25 k-points, further k-points of its own for the field's response): 20 s on 16 vCPUs (AMD EPYC).", "phonopy, phonon spectrum and thermal properties from given force constants (34 atoms): 10 s on 4 vCPUs (AMD EPYC).", "phonopy, phonon density of states from given force constants (34 atoms): 4 s on 4 vCPUs (AMD EPYC).", "phonopy, phonon dispersion from given force constants (34 atoms): 2 s on 4 vCPUs (AMD EPYC).", "Together these used 15 vCPU-hours."]}}